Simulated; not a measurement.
{"film": "amorphous Ga–Zn oxide (Ga:Zn = 1:2)", "defect": "an oxygen vacancy", "method": "Plane-wave PAW DFT in VASP 6.6.1, with the potentials In_d, Ga_d_GW, Zn, O and H, at 450 eV, in a periodic amorphous cell of about 72 metal atoms, made self-consistent at the one k-point (¼, ¼, ¼). Each run begins with a rough one in PBEsol, which in a charged cell gives a BRMIX warning, as it starts from neutral atoms. Every run is a single point at a structure that r²SCAN relaxed in our DFT code, in a cell that a learned potential had quenched. A defect's structure is a minimum from a search about one site. It needn't be the lowest there, nor its charge the stable one. The cell has one defect for about 100 O, and a uniform background cancels any charge. Its O are matched to the perfect film's by the least movement, which also names any vacant site, and a distance from the defect is from the nearest of that site and its H. The O K edge is the absorption of X-rays by one O's 1s electron, in the dipole approximation, as the mean of three polarisations. The cell is made self-consistent, without spin, with a whole 1s electron or half of one taken from that O and from the cell, in the meta-GGA r²SCAN or LAK. With that density held, the empty levels are found at four special k-points. A line's energy is its level, plus the cost in total energy of the whole hole in the same functional, plus one constant for each method, which puts crystalline ZnO's highest peak at 537.6 eV, the median of seven published spectra, which span 1.1 eV. Lines are Gaussians, 1 eV wide at half height, and there are no vibrations or excitations of a second electron. Everything is for 528 to 548 eV. The edge is where the cross-section first reaches 0.25 Mb, the mean energy is weighted by it, and a peak is a maximum that stands out by 3% of the highest. An initial-state shift is the depth of r²SCAN's 1s level with no hole, less the mean in the perfect cell. For that, the levels of the half of the atoms that lie furthest from the defect are aligned with the perfect cell's. The O is the hydroxyl's, or at a vacancy the one within 4 Å whose level the vacancy changes most, up or down. It's compared with the O at the same site of the perfect film. A film's spectrum would be the mean over all its O. The initial-state shifts aren't corrected for the charged defect's periodic images or background. In, Ga and Zn count as bonded to O within 2.65, 2.35 and 2.5 Å, and to H within 2.45, 2.2 and 2.25, and H to O within 1.3.", "film's_making": "The film is modelled by 7 cubic, periodic and stoichiometric cells of 156 atoms, with no surface and no hydrogen of their own. A learned potential cooled each from a melt, at 30 K/ps from 1,900 to 700 K, at no pressure. Most compositions were cooled more slowly, but those like this one then tend to crystallise. 1 more of this film's cells was dropped for beginning to crystallise. r²SCAN relaxed the cells to zero pressure, though a cube keeps a shear stress of about 1 GPa, and aged them: it put a vacancy (neutral, and +2) or a proton at each O, or a hydride beside each metal atom, relaxed, undid that and relaxed again, and kept any form that was over 0.04 eV lower with no O–O or metal–metal bond. A wider search can still find lower ones. A sputtered or ALD film isn't made so, and its structure may differ.", "known_errors": "At three sites in r²SCAN with a whole hole, a 3×3×3 mesh in place of the four k-points changed the cross-section by 1% on average, and moved the edge and peaks by at most 0.1 eV, though a faint peak can come or go. No larger cell was tried, and no second code has repeated a spectrum.", "lab_check": "Six measured peaks of crystalline β-Ga₂O₃, In₂O₃ and Mg(OH)₂ were compared with our nearest ones. On the scale that we had fixed beforehand, from the highest peaks of ZnO and MgO, r²SCAN's with a whole hole were 1.0 eV off on average, or 30% of the peaks' spacing, which misses our bar of 15%. That matched different peaks of MgO, so after seeing the spectra we set the scale here on ZnO alone. On it the miss is 0.5 eV (15%) with a whole hole in either functional, which is no fresh test. Half a hole does as well on the oxides, but gives no separate first peak in the hydroxide. The heights weren't checked, and we found no measured spectrum of a film like these or of a defect.", "series": "O K edges: oxygen vacancies in amorphous Ga–Zn oxide (Ga:Zn = 1:2)", "cell": {"name": "cell 6, site 99", "atoms_with_no_defect": "Ga24 Zn48 O84", "side_Å": 12.54, "film's_density_g/cm³": 5.14}, "charge": "+2", "metals_about_the_vacant_site_in_the_perfect_film": "Ga2Zn", "atoms_within_4_Å_of_the_defect_or_described_below,_by_their_numbers_in_this_cell,_xyz_in_Å": "the vacant site: 0.00 0.00 0.00; O 116: -2.15 -0.04 -1.27; Zn 43: 1.95 -0.28 -2.04; O 98: -1.22 0.23 2.63; Ga 14: 0.15 1.49 2.52; O 86: -1.34 -2.43 1.05; Ga 20: -2.55 -1.52 -0.17; Zn 25: 0.18 -2.95 -0.69; O 75: 1.84 0.93 2.25; O 136: 1.42 -2.07 -1.94; O 133: -0.46 2.92 1.53; O 142: -1.61 -2.47 -1.56; Ga 18: -1.16 -1.62 2.69; Zn 58: -2.34 1.87 -1.50; Ga 3: -1.62 -1.01 -2.77; O 121: -0.69 2.50 -2.20; O 117: 1.72 -2.97 0.63; O 104: 3.41 -0.45 -0.70; Zn 65: -2.91 1.11 1.76; Zn 60: 3.43 0.32 1.04; Zn 37: 2.05 -1.91 2.31; Zn 54: 1.15 3.56 0.57; O 106: -3.55 -0.61 1.18; O 76: -0.41 -0.26 -3.87; O 90: 0.47 -1.93 3.45; O 97: -3.22 2.33 0.35; O 79: 1.95 1.11 -3.30", "about_this_form": ["The film doesn't go back once this defect is undone, so its changes include a lasting rearrangement."], "O": "atom 86", "is": "the most changed O within 4 Å", "neighbours_(and_how_many_O_each_metal_has)": "Ga at 1.83 Å (4 O), Ga at 1.95 Å (5 O), Zn at 2.14 Å (4 O), Zn at 2.37 Å (5 O)", "from_the_defect_Å": 2.97, "in_the_perfect_film": "Ga at 1.83 Å (4 O), Ga at 1.99 Å (5 O), Zn at 2.05 Å (4 O), Zn at 2.43 Å (5 O)", "moved_from_there_Å": 0.24, "initial-state_shift_in_r²SCAN_eV": 0.4, "of_which_the_change_from_the_perfect_film_eV": 0.54, "absorption_in_the_perfect_film": {"cross-section_in_Mb_at_every_0.5_eV_from_528_eV": {"r²SCAN, whole hole": "0.00 0.00 0.00 0.00 0.00 0.01 0.04 0.11 0.23 0.39 0.61 0.81 0.92 0.98 1.03 1.06 0.97 0.86 0.84 0.78 0.70 0.65 0.60 0.52 0.47 0.47 0.47 0.49 0.58 0.58 0.52 0.49 0.48 0.43 0.38 0.37 0.36 0.35 0.31 0.28 0.28", "r²SCAN, half a hole": "0.00 0.00 0.00 0.00 0.00 0.02 0.06 0.13 0.22 0.36 0.53 0.68 0.80 0.89 0.97 1.09 1.14 1.15 1.11 0.98 0.90 0.85 0.76 0.65 0.59 0.57 0.56 0.66 0.75 0.73 0.66 0.64 0.60 0.51 0.47 0.45 0.44 0.40 0.35 0.34 0.35", "LAK, whole hole": "0.00 0.00 0.00 0.00 0.00 0.01 0.05 0.12 0.24 0.39 0.59 0.77 0.88 0.95 1.02 1.06 0.95 0.82 0.80 0.76 0.67 0.63 0.58 0.49 0.44 0.44 0.43 0.46 0.55 0.58 0.53 0.48 0.46 0.41 0.37 0.37 0.36 0.34 0.30 0.28 0.29"}, "peaks_in_eV_(and_Mb)": {"r²SCAN, whole hole": "535.4 (1.06), 542.2 (0.59)", "r²SCAN, half a hole": "536.6 (1.15), 542.1 (0.75)", "LAK, whole hole": "535.4 (1.06), 542.3 (0.58)"}, "edge_eV": {"r²SCAN, whole hole": 532.08, "r²SCAN, half a hole": 532.14, "LAK, whole hole": 532.04}, "mean_energy_eV": {"r²SCAN, whole hole": 538.65, "r²SCAN, half a hole": 539.02, "LAK, whole hole": 538.64}}, "absorption_with_the_defect": {"cross-section_in_Mb_at_every_0.5_eV_from_528_eV": {"r²SCAN, whole hole": "0.00 0.00 0.00 0.00 0.00 0.00 0.01 0.06 0.15 0.31 0.55 0.87 1.14 1.31 1.27 1.06 0.96 0.86 0.73 0.68 0.67 0.64 0.57 0.52 0.47 0.39 0.38 0.44 0.45 0.41 0.40 0.46 0.49 0.47 0.41 0.36 0.34 0.31 0.31 0.32 0.32", "r²SCAN, half a hole": "0.00 0.00 0.00 0.00 0.00 0.00 0.03 0.08 0.17 0.28 0.45 0.67 0.92 1.20 1.34 1.28 1.16 1.07 1.01 0.97 0.90 0.79 0.73 0.72 0.62 0.51 0.53 0.57 0.53 0.49 0.52 0.59 0.60 0.54 0.47 0.43 0.38 0.36 0.37 0.37 0.38", "LAK, whole hole": "0.00 0.00 0.00 0.00 0.00 0.00 0.02 0.07 0.17 0.35 0.60 0.88 1.13 1.27 1.20 1.02 0.94 0.79 0.68 0.64 0.64 0.60 0.54 0.49 0.45 0.37 0.35 0.41 0.44 0.41 0.41 0.46 0.48 0.45 0.39 0.36 0.34 0.31 0.30 0.32 0.32"}, "peaks_in_eV_(and_Mb)": {"r²SCAN, whole hole": "534.7 (1.32), 541.8 (0.45), 544.0 (0.49)", "r²SCAN, half a hole": "535.0 (1.34), 541.5 (0.57), 543.8 (0.60)", "LAK, whole hole": "534.6 (1.28), 543.8 (0.48)"}, "edge_eV": {"r²SCAN, whole hole": 532.35, "r²SCAN, half a hole": 532.37, "LAK, whole hole": 532.24}, "mean_energy_eV": {"r²SCAN, whole hole": 538.49, "r²SCAN, half a hole": 538.83, "LAK, whole hole": 538.46}}, "change_from_the_perfect_film_eV": {"edge": {"r²SCAN, whole hole": 0.28, "r²SCAN, half a hole": 0.23, "LAK, whole hole": 0.2}, "mean energy": {"r²SCAN, whole hole": -0.16, "r²SCAN, half a hole": -0.2, "LAK, whole hole": -0.19}}, "run_times": ["r²SCAN ground state, with core levels and field gradients, in VASP, 2 runs (155 to 156 atoms): 513 to 522 s each on 16 vCPUs (AMD EPYC, Intel Xeon).", "r²SCAN single point with a core hole, and its absorption at that density, in VASP, 2 runs (155 to 156 atoms): 1,512 to 2,113 s each on 16 vCPUs (Intel Xeon).", "r²SCAN single point with half a core hole, and its absorption at that density, in VASP, 2 runs (155 to 156 atoms): 1,511 to 1,620 s each on 16 vCPUs (AMD EPYC).", "LAK single point with a core hole, and its absorption at that density, in VASP, 2 runs (155 to 156 atoms): 1,706 to 1,822 s each on 16 vCPUs (AMD EPYC).", "LAK ground state, with core levels and field gradients, in VASP, 2 runs (155 to 156 atoms): 507 to 619 s each on 16 vCPUs (AMD EPYC, Intel Xeon)."]}